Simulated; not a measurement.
{"material": "amorphous Si₀.₈Al₀.₂O₁.₆₃N₀.₁₈ on Si", "family": "amorphous insulators on silicon, germanium and other cubic channels", "design": {"channel": "Si", "host": "Si", "guest": "Al", "share": 0.2, "nitrogen": 0.1}, "what": "one periodic stack of amorphous Si₀.₈Al₀.₂O₁.₆₃N₀.₁₈ and Si(001), with two interfaces", "formula": "Al9N9O88Si124", "method": "A stack is periodic, with two abrupt interfaces on Si(001), and has no native oxide, interlayer, hydrogen or fixed charge. The insulator has just enough extra anions to take the electrons of the faces' cut bonds. The insulator was melted and quenched between the faces by the learned potential PET-MAD, with every mass set to 25 u, under restraints that keep the channel whole, its back bonds free of anions, the anions apart and the film unpolarised. Then r²SCAN relaxed it for up to about eight steps at one k-point, with the channel's inner planes held, and lined up the two sides by the potentials at their atoms. The insulator's edges are medians over 6 cells of the glass alone, which PET-MAD quenched and r²SCAN relaxed. They are from PBE0 with 1/ε∞ of exact exchange, in one snapshot of PET-MAD's zero-point and 300 K vibrations. The channel's edges are HSE06's at r²SCAN's lattice, with the valence edge raised as spin–orbit coupling raises r²SCAN's. The code is our DFT code, but for the channel's lattice and spin–orbit shift and the glass's ε∞, which are VASP's.", "check_against_measurements": {"summary": "This method failed its check, against internal photoemission from one group on 12 channels and photoemission from seven groups on silicon. Between channels, a change in the insulator's conduction edge over the channel's valence edge was 0.68 eV off (root mean square), where 0.5 was allowed and predicting no change gives 0.70. A change of insulator was 0.69 eV off for electrons, against 0.64, and 0.87 for holes, against 0.92. Without silica, both were about twice as far off as predicting no change. Against internal photoemission, the conduction edges of insulators other than silica lay 0.5 eV too low on silicon, on average, and 0.5 eV too high on germanium. Barriers for holes were 0.7 eV too high on average, and Al₂O₃'s and HfO₂'s on silicon 0.9 to 2.3 eV too high. Nine of the alloy channels weren't compared, SiGe among them. The channel's gap, which the barrier for electrons subtracts, is unchecked, as are the density, the permittivity and the bonds.", "properties": {}}, "caveats": ["The potential feels no long-range field, and it sets where the ions near the interface end up, and so the interface's dipole. Melting eight pairs again in r²SCAN moved their mean barriers by up to 0.7 eV, and the standard errors leave that out.", "A stack has a gap if r²SCAN gives it over 0.3 eV at its one k-point. The others are averaged in, and the mean is unsound if they are the majority.", "By our own rule, a cell is partly crystallised if its cations' strongest Bragg peak is over half a perfect crystal's. Glassy ones have 0.15 to 0.4 of it, and some lie between.", "The hybrid's gaps of these glasses can miss those of real films by about 2 eV either way. Silica's is 9.9 eV against a measured 8.9 (Afanas'ev and Stesmans, 2000)."], "against_photoemission": "This very pair wasn't compared. In the check's SiO₂ on Si, the insulator's conduction edge over the channel's valence edge is 0.11 eV below the median of 3 series of measurements (whose values span 0.2 eV), and the barrier for holes is 1.13 eV above the median of 5 series of measurements (whose values span 0.5 eV). Nitrogen moves the valence edge, and this design may miss by another amount.", "this_stack": {"electron_barrier_ev": 2.504, "hole_barrier_ev": 4.605, "r2scan_gap_at_one_k_point_ev": 0.615}, "mean_of_all_stacks": {"electron_barrier_ev": 2.473, "hole_barrier_ev": 4.635, "percent_with_a_gap": 70.0}, "partly_crystallised": false, "strongest_bragg_peak_of_the_cations": 0.217, "mean_atom_of_the_channel_faces": {"bonds_to_insulator_anions": 2.062, "bonds_to_insulator_cations": 0.125, "bonds_along_the_face": 0.0, "share_with_under_four_bonds": 0.0}, "largest_force_left_ev_angstrom": 0.095, "quench_ps": 13.8, "structure_from_learned_potential": {"lattice_angstrom": [[10.88, 0.0, 0.0], [0.0, 10.88, 0.0], [0.0, 0.0, 30.673]], "sites_fractional": [["Si", 0.0418, 0.0165, 0.4521], ["Si", 0.2284, 0.2336, 0.4542], ["Si", 0.9823, 0.4551, 0.4429], ["Si", 0.2702, 0.7831, 0.4434], ["Si", 0.4955, 0.9781, 0.4392], ["Si", 0.7602, 0.2611, 0.4485], ["Si", 0.517, 0.5229, 0.4458], ["Si", 0.7259, 0.7328, 0.4333], ["Si", 0.1318, 0.3621, 0.4007], ["Si", 0.3759, 0.1332, 0.4054], ["Si", 0.128, 0.8842, 0.3987], ["Si", 0.3676, 0.6227, 0.4023], ["Si", 0.6219, 0.3728, 0.4027], ["Si", 0.8742, 0.1101, 0.4077], ["Si", 0.619, 0.8702, 0.3897], ["Si", 0.8836, 0.6179, 0.4009], ["Si", 0.9956, 0.2409, 0.358], ["Si", 0.2567, 0.0072, 0.356], ["Si", 0.003, 0.7499, 0.3563], ["Si", 0.2462, 0.4978, 0.3565], ["Si", 0.4994, 0.2499, 0.3571], ["Si", 0.7536, 0.0025, 0.355], ["Si", 0.489, 0.7406, 0.3527], ["Si", 0.7496, 0.4985, 0.3563], ["Si", 0.125, 0.125, 0.3104], ["Si", 0.375, 0.375, 0.3104], ["Si", 0.125, 0.625, 0.3104], ["Si", 0.375, 0.875, 0.3104], ["Si", 0.625, 0.125, 0.3104], ["Si", 0.875, 0.375, 0.3104], ["Si", 0.625, 0.625, 0.3104], ["Si", 0.875, 0.875, 0.3104], ["Si", 0.0, 0.0, 0.266], ["Si", 0.25, 0.25, 0.266], ["Si", 0.0, 0.5, 0.266], ["Si", 0.25, 0.75, 0.266], ["Si", 0.5, 0.0, 0.266], ["Si", 0.75, 0.25, 0.266], ["Si", 0.5, 0.5, 0.266], ["Si", 0.75, 0.75, 0.266], ["Si", 0.125, 0.375, 0.2217], ["Si", 0.375, 0.125, 0.2217], ["Si", 0.125, 0.875, 0.2217], ["Si", 0.375, 0.625, 0.2217], ["Si", 0.625, 0.375, 0.2217], ["Si", 0.875, 0.125, 0.2217], ["Si", 0.625, 0.875, 0.2217], ["Si", 0.875, 0.625, 0.2217], ["Si", 0.0, 0.25, 0.1773], ["Si", 0.25, 0.0, 0.1773], ["Si", 0.0, 0.75, 0.1773], ["Si", 0.25, 0.5, 0.1773], ["Si", 0.5, 0.25, 0.1773], ["Si", 0.75, 0.0, 0.1773], ["Si", 0.5, 0.75, 0.1773], ["Si", 0.75, 0.5, 0.1773], ["Si", 0.125, 0.125, 0.133], ["Si", 0.375, 0.375, 0.133], ["Si", 0.125, 0.625, 0.133], ["Si", 0.375, 0.875, 0.133], ["Si", 0.625, 0.125, 0.133], ["Si", 0.875, 0.375, 0.133], ["Si", 0.625, 0.625, 0.133], ["Si", 0.875, 0.875, 0.133], ["Si", 0.002, 0.9997, 0.0876], ["Si", 0.2476, 0.2528, 0.0887], ["Si", 0.9993, 0.5043, 0.0884], ["Si", 0.2458, 0.7563, 0.0876], ["Si", 0.5048, 0.9969, 0.09], ["Si", 0.7449, 0.254, 0.0911], ["Si", 0.497, 0.5095, 0.0879], ["Si", 0.7472, 0.7528, 0.0869], ["Si", 0.1328, 0.3888, 0.044], ["Si", 0.3854, 0.1279, 0.049], ["Si", 0.1285, 0.8819, 0.0393], ["Si", 0.3747, 0.6426, 0.0421], ["Si", 0.625, 0.3804, 0.0466], ["Si", 0.8726, 0.1328, 0.0491], ["Si", 0.6244, 0.881, 0.0415], ["Si", 0.8767, 0.6321, 0.0429], ["Si", 0.9785, 0.2795, 0.0092], ["Si", 0.2751, 0.0098, 0.001], ["Si", 0.0269, 0.7257, 0.9983], ["Si", 0.2774, 0.4982, 0.9982], ["Si", 0.4786, 0.2766, 0.0047], ["Si", 0.7587, 0.0088, 0.0025], ["Si", 0.4782, 0.785, 0.9947], ["Si", 0.7685, 0.482, 0.0037], ["O", 0.8599, 0.4625, 0.8881], ["Si", 0.3714, 0.8234, 0.5235], ["O", 0.2401, 0.8026, 0.9167], ["O", 0.7581, 0.8241, 0.4755], ["Si", 0.4671, 0.0206, 0.859], ["O", 0.2169, 0.6742, 0.7181], ["Si", 0.87, 0.8611, 0.931], ["Si", 0.2891, 0.7304, 0.7604], ["Si", 0.7563, 0.5054, 0.5592], ["O", 0.9839, 0.7029, 0.5187], ["O", 0.1084, 0.3034, 0.7608], ["O", 0.9352, 0.3362, 0.8216], ["O", 0.6798, 0.3808, 0.5671], ["O", 0.5322, 0.7948, 0.5158], ["Si", 0.5059, 0.4084, 0.8479], ["O", 0.6434, 0.8671, 0.7203], ["Al", 0.7094, 0.7871, 0.5928], ["O", 0.1196, 0.9804, 0.8286], ["O", 0.6784, 0.0711, 0.9637], ["Al", 0.5404, 0.9133, 0.6819], ["O", 0.2316, 0.2055, 0.8288], ["O", 0.2867, 0.3096, 0.4966], ["O", 0.0525, 0.7548, 0.8597], ["O", 0.2424, 0.9664, 0.619], ["Si", 0.597, 0.0502, 0.6132], ["O", 0.314, 0.521, 0.947], ["Si", 0.3449, 0.8991, 0.9136], ["Si", 0.2618, 0.4562, 0.903], ["Si", 0.3654, 0.4256, 0.6317], ["O", 0.3293, 0.3649, 0.7735], ["O", 0.6075, 0.6709, 0.8548], ["Si", 0.8987, 0.8339, 0.663], ["Si", 0.1523, 0.8494, 0.6193], ["O", 0.9973, 0.5614, 0.8164], ["Si", 0.5643, 0.1726, 0.793], ["Si", 0.6331, 0.2516, 0.5438], ["N", 0.3233, 0.0274, 0.8818], ["O", 0.0163, 0.2205, 0.963], ["O", 0.2785, 0.125, 0.7526], ["N", 0.2327, 0.7692, 0.499], ["O", 0.7051, 0.1294, 0.7942], ["O", 0.4861, 0.2549, 0.5399], ["O", 0.5283, 0.2673, 0.8317], ["Si", 0.1148, 0.6319, 0.8369], ["O", 0.3819, 0.7437, 0.5686], ["O", 0.451, 0.064, 0.6094], ["Si", 0.624, 0.1682, 0.929], ["O", 0.8646, 0.9254, 0.9794], ["O", 0.0329, 0.4867, 0.4927], ["O", 0.7415, 0.7998, 0.9203], ["Si", 0.8146, 0.3416, 0.6893], ["O", 0.5236, 0.2599, 0.7485], ["Si", 0.3403, 0.2873, 0.5452], ["Al", 0.9143, 0.5717, 0.6325], ["O", 0.8523, 0.4582, 0.6622], ["O", 0.5744, 0.0927, 0.8864], ["Si", 0.2361, 0.2481, 0.7782], ["O", 0.6061, 0.8931, 0.6228], ["O", 0.3708, 0.377, 0.006], ["Al", 0.549, 0.2444, 0.6847], ["O", 0.4814, 0.8769, 0.8863], ["O", 0.4629, 0.7488, 0.6704], ["N", 0.13, 0.1283, 0.4695], ["Si", 0.8298, 0.051, 0.7791], ["O", 0.8607, 0.7727, 0.7096], ["O", 0.0389, 0.6157, 0.6622], ["O", 0.2344, 0.7242, 0.6358], ["O", 0.4343, 0.6979, 0.7516], ["O", 0.649, 0.6352, 0.7045], ["O", 0.9791, 0.7566, 0.9458], ["Si", 0.6496, 0.6012, 0.8113], ["O", 0.5858, 0.0046, 0.483], ["O", 0.4609, 0.4935, 0.7149], ["O", 0.2242, 0.1088, 0.9661], ["N", 0.6264, 0.0926, 0.6666], ["O", 0.3545, 0.9636, 0.5397], ["O", 0.8764, 0.3537, 0.4535], ["Si", 0.9424, 0.5632, 0.5241], ["O", 0.7637, 0.5073, 0.8147], ["N", 0.9037, 0.5244, 0.5768], ["O", 0.8778, 0.3829, 0.9967], ["O", 0.8632, 0.9299, 0.8061], ["Al", 0.5999, 0.7563, 0.9014], ["O", 0.27, 0.1702, 0.568], ["O", 0.102, 0.8338, 0.571], ["Si", 0.5003, 0.639, 0.7078], ["N", 0.5307, 0.4921, 0.8005], ["O", 0.6642, 0.6345, 0.5671], ["O", 0.2895, 0.8784, 0.7685], ["Si", 0.1802, 0.6147, 0.6716], ["O", 0.3806, 0.9171, 0.9699], ["Si", 0.464, 0.4115, 0.759], ["Si", 0.7222, 0.7476, 0.7295], ["Al", 0.1226, 0.6931, 0.9184], ["Al", 0.9858, 0.903, 0.8433], ["O", 0.925, 0.9433, 0.8939], ["Si", 0.9661, 0.2825, 0.7738], ["Si", 0.7323, 0.4181, 0.9108], ["O", 0.8354, 0.9638, 0.6499], ["O", 0.7064, 0.7068, 0.7796], ["Si", 0.7845, 0.0799, 0.6786], ["O", 0.8773, 0.3425, 0.7378], ["O", 0.607, 0.4411, 0.8842], ["O", 0.7963, 0.5352, 0.5085], ["O", 0.4839, 0.5109, 0.4994], ["N", 0.4701, 0.044, 0.803], ["O", 0.0999, 0.1276, 0.8932], ["O", 0.3212, 0.3938, 0.5819], ["Si", 0.1909, 0.0821, 0.8552], ["O", 0.5184, 0.7238, 0.9498], ["O", 0.0443, 0.8588, 0.6553], ["Si", 0.8924, 0.4708, 0.8357], ["O", 0.5099, 0.2345, 0.9544], ["O", 0.021, 0.9204, 0.4936], ["O", 0.2467, 0.4868, 0.6592], ["O", 0.4265, 0.3078, 0.6557], ["O", 0.4312, 0.9921, 0.712], ["O", 0.4529, 0.546, 0.6273], ["O", 0.6645, 0.1355, 0.5771], ["O", 0.73, 0.2695, 0.9196], ["Si", 0.1398, 0.2004, 0.9356], ["Si", 0.3249, 0.0414, 0.5831], ["N", 0.1617, 0.5603, 0.8831], ["O", 0.3895, 0.8774, 0.4602], ["Si", 0.0878, 0.8086, 0.5187], ["O", 0.8362, 0.7348, 0.6269], ["O", 0.2064, 0.3267, 0.9226], ["O", 0.6689, 0.3424, 0.6919], ["O", 0.8545, 0.2071, 0.6678], ["O", 0.9486, 0.1384, 0.782], ["O", 0.7161, 0.5024, 0.9545], ["Al", 0.5808, 0.6345, 0.5129], ["Si", 0.6567, 0.8899, 0.5056], ["N", 0.623, 0.636, 0.455], ["Si", 0.366, 0.0044, 0.7583], ["O", 0.3727, 0.4235, 0.8696], ["O", 0.7233, 0.8957, 0.552], ["O", 0.223, 0.6663, 0.802], ["Al", 0.3957, 0.6923, 0.6202], ["O", 0.8096, 0.036, 0.7274], ["O", 0.1335, 0.6361, 0.9779], ["O", 0.7054, 0.2356, 0.4982]]}, "structure_after_r2scan": {"lattice_angstrom": [[10.88, 0.0, 0.0], [0.0, 10.88, 0.0], [0.0, 0.0, 30.673]], "sites_fractional": [["Si", 0.0439, 0.0131, 0.4499], ["Si", 0.2298, 0.2348, 0.4512], ["Si", 0.9743, 0.4548, 0.4404], ["Si", 0.2741, 0.7788, 0.4401], ["Si", 0.4951, 0.9759, 0.4355], ["Si", 0.7549, 0.2576, 0.4457], ["Si", 0.5169, 0.5153, 0.441], ["Si", 0.7244, 0.7333, 0.4291], ["Si", 0.1291, 0.3638, 0.4002], ["Si", 0.3777, 0.1343, 0.4045], ["Si", 0.1283, 0.8797, 0.3976], ["Si", 0.3658, 0.6172, 0.4007], ["Si", 0.6209, 0.3673, 0.3994], ["Si", 0.8744, 0.1067, 0.4083], ["Si", 0.6222, 0.8734, 0.3869], ["Si", 0.8838, 0.6196, 0.3996], ["Si", 0.9942, 0.2398, 0.3578], ["Si", 0.2568, 0.006, 0.3556], ["Si", 0.003, 0.7496, 0.355], ["Si", 0.2435, 0.4962, 0.355], ["Si", 0.4977, 0.2474, 0.3548], ["Si", 0.7563, 0.0056, 0.3536], ["Si", 0.4889, 0.7398, 0.3523], ["Si", 0.7495, 0.4977, 0.3554], ["Si", 0.125, 0.125, 0.3104], ["Si", 0.375, 0.375, 0.3104], ["Si", 0.125, 0.625, 0.3104], ["Si", 0.375, 0.875, 0.3104], ["Si", 0.625, 0.125, 0.3104], ["Si", 0.875, 0.375, 0.3104], ["Si", 0.625, 0.625, 0.3104], ["Si", 0.875, 0.875, 0.3104], ["Si", 0.0, 0.0, 0.266], ["Si", 0.25, 0.25, 0.266], ["Si", 0.0, 0.5, 0.266], ["Si", 0.25, 0.75, 0.266], ["Si", 0.5, 0.0, 0.266], ["Si", 0.75, 0.25, 0.266], ["Si", 0.5, 0.5, 0.266], ["Si", 0.75, 0.75, 0.266], ["Si", 0.125, 0.375, 0.2217], ["Si", 0.375, 0.125, 0.2217], ["Si", 0.125, 0.875, 0.2217], ["Si", 0.375, 0.625, 0.2217], ["Si", 0.625, 0.375, 0.2217], ["Si", 0.875, 0.125, 0.2217], ["Si", 0.625, 0.875, 0.2217], ["Si", 0.875, 0.625, 0.2217], ["Si", 0.0, 0.25, 0.1773], ["Si", 0.25, 0.0, 0.1773], ["Si", 0.0, 0.75, 0.1773], ["Si", 0.25, 0.5, 0.1773], ["Si", 0.5, 0.25, 0.1773], ["Si", 0.75, 0.0, 0.1773], ["Si", 0.5, 0.75, 0.1773], ["Si", 0.75, 0.5, 0.1773], ["Si", 0.125, 0.125, 0.133], ["Si", 0.375, 0.375, 0.133], ["Si", 0.125, 0.625, 0.133], ["Si", 0.375, 0.875, 0.133], ["Si", 0.625, 0.125, 0.133], ["Si", 0.875, 0.375, 0.133], ["Si", 0.625, 0.625, 0.133], ["Si", 0.875, 0.875, 0.133], ["Si", 0.0011, 0.0008, 0.0877], ["Si", 0.2487, 0.2511, 0.089], ["Si", 0.9993, 0.5037, 0.088], ["Si", 0.2463, 0.7559, 0.0874], ["Si", 0.5047, 0.9979, 0.0897], ["Si", 0.7457, 0.2517, 0.0902], ["Si", 0.4998, 0.5067, 0.0878], ["Si", 0.7464, 0.7518, 0.0874], ["Si", 0.1331, 0.3845, 0.0442], ["Si", 0.3853, 0.1281, 0.0481], ["Si", 0.1277, 0.8838, 0.0395], ["Si", 0.3758, 0.6381, 0.0427], ["Si", 0.6252, 0.3773, 0.0451], ["Si", 0.8714, 0.1292, 0.047], ["Si", 0.6255, 0.8806, 0.0415], ["Si", 0.8717, 0.63, 0.0425], ["Si", 0.9797, 0.2765, 0.0084], ["Si", 0.2765, 0.0073, 0.0004], ["Si", 0.0223, 0.7287, 0.0004], ["Si", 0.2769, 0.4936, 0.9996], ["Si", 0.4789, 0.2737, 0.0026], ["Si", 0.7633, 0.9982, 1.0], ["Si", 0.4821, 0.7784, 0.9958], ["Si", 0.7707, 0.4766, 0.0019], ["O", 0.862, 0.445, 0.8852], ["Si", 0.3707, 0.8003, 0.5256], ["O", 0.2445, 0.7888, 0.9162], ["O", 0.7471, 0.8096, 0.4762], ["Si", 0.4669, 0.0101, 0.8584], ["O", 0.2132, 0.6663, 0.7184], ["Si", 0.8807, 0.8454, 0.9292], ["Si", 0.2868, 0.721, 0.7611], ["Si", 0.7492, 0.5029, 0.5614], ["O", 0.9772, 0.7038, 0.5103], ["O", 0.1104, 0.2972, 0.7596], ["O", 0.9182, 0.321, 0.8152], ["O", 0.6816, 0.3726, 0.5657], ["O", 0.5246, 0.7747, 0.5114], ["Si", 0.5038, 0.4051, 0.848], ["O", 0.6396, 0.8532, 0.7164], ["Al", 0.6986, 0.7789, 0.5934], ["O", 0.1114, 0.9855, 0.8253], ["O", 0.6846, 0.0519, 0.9589], ["Al", 0.5344, 0.9033, 0.6803], ["O", 0.2335, 0.2006, 0.8288], ["O", 0.2836, 0.3074, 0.4954], ["O", 0.0325, 0.7517, 0.843], ["O", 0.2349, 0.9511, 0.6144], ["Si", 0.5884, 0.0453, 0.6112], ["O", 0.2859, 0.5333, 0.9463], ["Si", 0.3457, 0.89, 0.9135], ["Si", 0.2542, 0.454, 0.901], ["Si", 0.3569, 0.4095, 0.6319], ["O", 0.3279, 0.3597, 0.7731], ["O", 0.6029, 0.6626, 0.8555], ["Si", 0.8934, 0.8275, 0.6633], ["Si", 0.1481, 0.8319, 0.6171], ["O", 0.008, 0.5328, 0.8142], ["Si", 0.5591, 0.1694, 0.7942], ["Si", 0.6285, 0.2463, 0.5419], ["N", 0.3206, 0.0129, 0.8791], ["O", 0.0215, 0.2163, 0.9627], ["O", 0.2799, 0.1183, 0.7525], ["N", 0.2373, 0.7594, 0.4963], ["O", 0.7035, 0.1415, 0.7977], ["O", 0.4813, 0.2514, 0.5395], ["O", 0.5107, 0.2629, 0.8315], ["Si", 0.1071, 0.6284, 0.835], ["O", 0.3788, 0.7285, 0.5708], ["O", 0.4425, 0.0563, 0.6071], ["Si", 0.6272, 0.156, 0.9278], ["O", 0.8686, 0.9112, 0.9777], ["O", 0.0162, 0.4833, 0.4914], ["O", 0.7528, 0.7813, 0.9178], ["Si", 0.8102, 0.3377, 0.6853], ["O", 0.5201, 0.2524, 0.7486], ["Si", 0.3338, 0.2762, 0.5437], ["Al", 0.9098, 0.5675, 0.6307], ["O", 0.8333, 0.4478, 0.6525], ["O", 0.5729, 0.0875, 0.8843], ["Si", 0.2366, 0.2416, 0.7781], ["O", 0.5982, 0.8879, 0.6226], ["O", 0.3755, 0.3771, 0.9948], ["Al", 0.5444, 0.237, 0.6852], ["O", 0.4847, 0.87, 0.8867], ["O", 0.4622, 0.731, 0.6697], ["N", 0.1276, 0.131, 0.4637], ["Si", 0.8186, 0.058, 0.7777], ["O", 0.8599, 0.7661, 0.7103], ["O", 0.0323, 0.6001, 0.6632], ["O", 0.2292, 0.709, 0.636], ["O", 0.4322, 0.6905, 0.7516], ["O", 0.6499, 0.6225, 0.7067], ["O", 0.9933, 0.7461, 0.9453], ["Si", 0.6491, 0.5974, 0.8118], ["O", 0.5785, 0.9948, 0.4817], ["O", 0.4594, 0.4849, 0.7148], ["O", 0.2319, 0.1042, 0.9633], ["N", 0.6185, 0.0889, 0.6636], ["O", 0.3596, 0.9445, 0.5379], ["O", 0.8641, 0.3584, 0.4509], ["Si", 0.9291, 0.5685, 0.5208], ["O", 0.768, 0.5098, 0.8128], ["N", 0.8994, 0.5303, 0.5736], ["O", 0.8822, 0.3806, 0.9931], ["O", 0.854, 0.9393, 0.8048], ["Al", 0.6054, 0.7487, 0.9022], ["O", 0.2646, 0.1519, 0.5617], ["O", 0.1002, 0.8048, 0.569], ["Si", 0.5007, 0.6295, 0.7092], ["N", 0.5327, 0.4853, 0.8001], ["O", 0.657, 0.628, 0.5693], ["O", 0.2874, 0.8698, 0.7686], ["Si", 0.1742, 0.6026, 0.673], ["O", 0.3794, 0.912, 0.9692], ["Si", 0.4633, 0.4043, 0.7592], ["Si", 0.7207, 0.7397, 0.73], ["Al", 0.1558, 0.6613, 0.9302], ["Al", 0.9794, 0.9018, 0.8392], ["O", 0.93, 0.9324, 0.8924], ["Si", 0.9649, 0.2806, 0.7673], ["Si", 0.7357, 0.4057, 0.9097], ["O", 0.8323, 0.9592, 0.6525], ["O", 0.6999, 0.7081, 0.7806], ["Si", 0.7726, 0.0763, 0.6784], ["O", 0.8903, 0.3541, 0.73], ["O", 0.6114, 0.4287, 0.8823], ["O", 0.7745, 0.5441, 0.5087], ["O", 0.5016, 0.4999, 0.4951], ["N", 0.4717, 0.035, 0.8021], ["O", 0.1009, 0.1235, 0.8928], ["O", 0.3078, 0.3739, 0.5829], ["Si", 0.1887, 0.0763, 0.8543], ["O", 0.5223, 0.7196, 0.9503], ["O", 0.0382, 0.8458, 0.6522], ["Si", 0.8924, 0.4571, 0.833], ["O", 0.5152, 0.2209, 0.954], ["O", 0.0339, 0.922, 0.4939], ["O", 0.2413, 0.4752, 0.6599], ["O", 0.4187, 0.2942, 0.6567], ["O", 0.427, 0.9802, 0.7112], ["O", 0.4476, 0.5254, 0.6253], ["O", 0.6576, 0.1274, 0.5744], ["O", 0.7328, 0.2577, 0.9186], ["Si", 0.1433, 0.1958, 0.935], ["Si", 0.3206, 0.0264, 0.5795], ["N", 0.1534, 0.5596, 0.8823], ["O", 0.3886, 0.8761, 0.4507], ["Si", 0.0905, 0.7998, 0.5156], ["O", 0.8283, 0.7302, 0.6274], ["O", 0.2084, 0.3226, 0.9204], ["O", 0.666, 0.3331, 0.6931], ["O", 0.8485, 0.1996, 0.6667], ["O", 0.9421, 0.1357, 0.7688], ["O", 0.7185, 0.4943, 0.9521], ["Al", 0.6066, 0.6203, 0.5049], ["Si", 0.6439, 0.8787, 0.5047], ["N", 0.6199, 0.6319, 0.4453], ["Si", 0.3648, 0.9953, 0.7582], ["O", 0.3738, 0.4312, 0.8709], ["O", 0.7067, 0.8856, 0.5516], ["O", 0.2258, 0.6527, 0.8023], ["Al", 0.3916, 0.6715, 0.6213], ["O", 0.7714, 0.0391, 0.7285], ["O", 0.1331, 0.6314, 0.988], ["O", 0.6973, 0.2325, 0.4954]]}, "definitions": "The barrier for holes is the channel's valence edge less the insulator's, and that for electrons is the insulator's conduction edge less the channel's. By our own rule, the glass's valence edge passes over one filled level for every 20 anions, which in oxides usually puts it 0.2 to 0.7 eV under the highest, and with nitrogen can put it further. Its conduction edge passes over up to as many empty levels that are spread over fewer than ten atoms.", "run_times": ["r²SCAN and HSE06 on the channel's crystal in our DFT code (8 atoms): 26 s on 16 vCPUs (Intel Xeon).", "melt, quench and vibrations of the glass with PET-MAD, 6 runs (118 atoms): 1,769 to 3,896 s each on 4 vCPUs (AMD EPYC).", "r²SCAN relaxation of the glass in our DFT code, 6 runs (118 atoms): 90 to 330 s each on 16 vCPUs (AMD EPYC, Intel Xeon).", "levels of the glass in our DFT code, once with HSE06 and twice with dielectric-dependent PBE0, 6 runs (118 atoms): 316 to 517 s each on 16 vCPUs (AMD EPYC, Intel Xeon).", "melt and quench of the insulator on the channel with PET-MAD, 10 runs (230 atoms): 725 to 2,435 s each on 16 vCPUs (AMD EPYC, Intel Xeon).", "r²SCAN relaxation of the stack in our DFT code, 10 runs (230 atoms): 110 to 191 s each on 16 vCPUs (AMD EPYC, Intel Xeon)."]}